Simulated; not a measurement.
{"material": "amorphous Ge₈Sb₈Te₈₄", "nominal_atomic_percent": {"Ge": 8.0, "Sb": 8.0, "Te": 84.0}, "how_its_cells_were_made": "A learned potential (a NEP) cooled 6 melts of about 100 atoms (starting temperature 1200 K) at 0.7 to 2.1 K/ps, under 0.3 GPa, and another, PET-MAD, annealed them. VASP, in r²SCAN+rVV10 without spin, then relaxed each glass's atoms and volume at 0 K. The melts were cooled under a load, which was chosen to bring six trial glasses near their measured densities. So fast a quench leaves more disorder than a real glass has, and the composition may really crystallise or unmix.", "cell": "Number 3 of 6. One cell's values scatter about the glass's.", "atoms_in_the_cell": {"Ge": 8, "Sb": 8, "Te": 84}, "structure": {"method": "A learned potential's quench, last relaxed in r²SCAN+rVV10 by our DFT code.", "cubic_cell_side_angstrom": 15.3, "positions_angstrom": {"Ge": [[10.49, 14.49, 13.04], [12.93, 8.93, 12.2], [9.83, 2.77, 6.12], [3.45, 2.28, 14.33], [6.14, 9.81, 9.79], [6.77, 15.26, 14.04], [0.06, 9.63, 0.15], [1.49, 2.75, 11.06]], "Sb": [[9.77, 13.74, 8.93], [1.3, 4.53, 1.35], [0.9, 9.71, 10.39], [13.43, 1.85, 9.82], [14.27, 0.12, 2.71], [3.32, 7.45, 14.63], [7.84, 4.18, 3.1], [12.01, 1.92, 14.84]], "Te": [[1.95, 3.46, 7.44], [11.4, 3.64, 8.08], [4.05, 6.76, 7.66], [13.1, 5.09, 6.43], [1.24, 7.19, 7.22], [15.14, 4.24, 9.68], [11.26, 5.18, 13.1], [14.23, 7.25, 15.12], [10.42, 11.74, 5.04], [0.58, 4.06, 4.11], [7.49, 2.73, 7.44], [8.86, 11.26, 9.98], [6.67, 10.6, 3.66], [4.17, 2.79, 5.71], [11.47, 10.4, 0.34], [11.71, 8.75, 3.58], [9.48, 9.06, 1.79], [4.62, 10.6, 1.72], [7.15, 12.76, 6.86], [3.66, 13.23, 5.04], [2.41, 10.05, 4.28], [1.41, 14.87, 6.14], [12.44, 15.16, 6.43], [2.31, 7.17, 1.99], [14.99, 1.74, 0.51], [4.28, 13.8, 9.79], [1.45, 1.04, 3.75], [9.12, 5.97, 10.22], [10.06, 4.91, 4.61], [15.1, 6.87, 4.45], [10.3, 10.6, 13.12], [6.93, 13.82, 2.37], [10.49, 13.99, 3.28], [1.72, 13.02, 9.11], [15.07, 10.8, 2.52], [3.62, 6.26, 10.31], [6.44, 6.23, 4.5], [7.36, 9.52, 14.79], [9.55, 1.59, 13.24], [2.1, 4.19, 13.15], [13.01, 6.59, 2.35], [5.4, 1.89, 12.65], [13.26, 3.31, 12.59], [11.99, 6.34, 10.41], [8.95, 5.5, 0.86], [5.03, 9.36, 5.6], [7.71, 15.02, 10.38], [6.26, 5.85, 12.73], [8.36, 8.74, 6.65], [14.02, 11.13, 13.76], [2.08, 15.29, 14.45], [13.29, 10.1, 9.75], [8.59, 2.31, 9.99], [14.63, 1.47, 7.04], [7.45, 3.95, 14.44], [9.02, 0.44, 4.96], [5.57, 14.94, 6.13], [3.88, 5.16, 4.26], [1.26, 9.95, 6.82], [2.5, 10.16, 14.58], [3.87, 8.91, 11.22], [6.9, 1.04, 1.19], [4.13, 13.56, 2.05], [13.24, 12.9, 7.85], [11.85, 14.04, 10.85], [5.41, 11.88, 11.47], [0.83, 13.06, 1.34], [3.58, 2.46, 9.49], [12.58, 14.48, 14.62], [10.51, 1.72, 2.2], [8.21, 7.8, 12.62], [0.64, 12.22, 11.72], [13.04, 7.59, 7.91], [4.42, 13.7, 14.35], [4.91, 11.35, 7.79], [10.39, 9.56, 8.34], [8.59, 12.84, 13.67], [13.08, 11.29, 5.61], [7.91, 6.14, 7.72], [3.91, 3.36, 1.38], [5.65, 7.83, 0.93], [0.08, 0.66, 11.63], [12.74, 2.49, 3.58], [0.08, 7.61, 12.14]]}}, "density": {"method": "The volume that VASP's r²SCAN+rVV10 gave after the learned potential's quench.", "known_error": "It was about 4% under the measured density in 32 chalcogenide glasses and films.", "g_per_cm3": 5.69}, "thermal_conductivity": {"method": "Calculated by the harmonic theory of Allen and Feldman, in r²SCAN+rVV10 without spin, by our plane-wave PAW DFT code. That relaxed the cell's atoms again at its volume, to 0.003 eV/Å, and found its force constants by perturbation theory, at 300 eV and Γ. They were interpolated to 4×4×4 wavevectors. The long-ranged forces of the Born charges are left out in this cell, where the filled and empty levels at that k-point, which may be a defect's, lie within 0.5 eV, and the levels there are smeared by 0.05 eV. A mode's diffusivity sums its couplings to the others by the heat flux, and we gave that sum's delta function a Gaussian's standard deviation of 0.25 meV, which is four spacings of the lower half of the modes. The modes have Bose–Einstein statistics, and the structure is frozen at every temperature. Anharmonicity, the long free paths of sound waves, any electrons' heat and a film's interfaces are left out.", "known_error": "It usually reads low, and it failed its check on changes. For about 35 chalcogenide glasses and films at room temperature, it gave a median of about 0.75 of the measured value, and 0.6 to 1.15 for eight in ten. Most bulk selenides read about 0.7, as did Ge₂Sb₂Te₅, the best-measured film, while one laboratory's films and two Te-rich glasses mostly read high. It followed the changes among bulk Ge–Ga–Se glasses, but among like tellurides it did worse than assuming none. Other temperatures are unchecked, and many such glasses soften or crystallise below 600 K.", "cautions": ["Some of these results are doubtful; see the notes after them."], "at_300_k_w_per_m_k": 0.132, "along_x_y_and_z_at_300_k_w_per_m_k": [0.128, 0.123, 0.145], "by_temperature_w_per_m_k": {"100 K": 0.125, "150 K": 0.129, "200 K": 0.131, "250 K": 0.132, "300 K": 0.132, "400 K": 0.132, "500 K": 0.133, "600 K": 0.133}, "notes_on_the_results": {"cautions": ["In this cell, some interpolated modes away from Γ are imaginary, and are left out.", "It had an imaginary mode of 4.9 cm⁻¹ at Γ, and was pushed along that and relaxed again.", "It had an imaginary mode of 5.4 cm⁻¹ at Γ, and was pushed along that and relaxed again."]}}, "notes_on_the_results": {"remarks": ["1 of the 6 melts showed Bragg peaks at first, and ended amorphous only when cooled again, faster."]}, "run_times": ["r²SCAN+rVV10 relaxation, perturbation theory and Allen–Feldman sums in our DFT code (100 atoms): 9,772 s on 16 vCPUs (AMD EPYC)."]}